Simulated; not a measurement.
{"formula": "RbAg3Ca4F12", "space_group": "Im-3", "property": "Bader charges", "method": {"name": "r²SCAN, with Bader's analysis of the density", "program": "our DFT code", "known_error": "In our tests on over 100 crystals, our DFT code's and VASP's mean charges of an element differed by 0.01 e in the median, and by about 0.3 e at most, in perchlorates, where our DFT code's match a calculation with all the electrons."}, "notes": ["A Bader charge is not an oxidation state: in a salt it's usually smaller, and in an alloy it also counts how the atoms share the space.", "Our own script averages the atoms' charges, and gives any maximum of the density on a bond between two like atoms of a non-metal or metalloid to those atoms.", "The remaining notes are on the crystal's structure and ground state.", "r²SCAN puts Cu's and Ag's filled d levels too high, so such a compound's gap is typically 1 to 2 eV too narrow, and can close."], "values": {"mean_charges_e": {"Rb": 0.9, "Ag": 0.76, "Ca": 1.67, "F": -0.82}, "mean_basin_volumes_Å3": {"Rb": 23.2, "Ag": 21.4, "Ca": 11.4, "F": 15.2}}, "structure": {"cell": {"a": 8.58}, "sites": [["Rb", "2a", 0, 0, 0], ["Ag", "6b", 0, 0.5, 0.5], ["Ca", "8c", 0.25, 0.25, 0.25], ["F", "24g", 0, 0.1873, 0.2962]], "relaxed_in": "r²SCAN", "starting_structure": "a calculated one from the Alexandria database"}, "ground_state": {"method": "r²SCAN", "program": "our DFT code", "energy_above_hull_meV_per_atom": 56, "magnetic_order": "none"}, "run_times": {"this_property": ["Our DFT code, r²SCAN single point with Bader charges (20 atoms, 5×5×5 k-mesh): 16 s on 4 vCPUs (Intel Xeon)."]}}